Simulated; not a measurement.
{"formula": "TaNbO5", "space_group": "Cc", "property": "surface energy and band edges", "of": {"face": "(0 1 0)", "termination": "2 O, with O at 0.69 Å beneath it as cut"}, "method": {"name": "r²SCAN on a slab, with HSE06 for the band edges that are marked so", "program": "dft", "known_error": "In our tests on ten faces, ionisation energies were on average 0.4 eV off in HSE06 and 0.8 in r²SCAN, and up to 1.1 and 1.7 too low (MgO), and seven faces' affinities 0.3 and 0.4 eV off on average, and up to 0.9 and 1.2; the surface energy is untested."}, "notes": ["The cut breaks 7.0 Ta–O (1.93 to 2.00 Å) and 3.5 Nb–O (2.31 Å) bonds per nm², for the two new faces together.", "The slab is bare and stoichiometric. A learned potential (PET-OMat) chose its cut and starting positions, from which r²SCAN relaxed it, with its middle held. A reconstruction may have been missed.", "The values leave out spin–orbit coupling.", "The remaining notes are on the crystal's structure and ground state.", "Another structure of this formula, one from our own calculations in space group P-1, lies 47 meV per atom below the crystal.", "In a wide-gap oxide of Ti, V, Nb, Ta, Mo or W, the gap in r²SCAN is typically 0 to 15% below the measured edge of absorption, by our tests."], "caution": "Some of these results are doubtful; see the notes after them.", "values": {"surface_energy_J_per_m2": 0.63, "ionisation_energy_eV": 7.65, "electron_affinity_eV": 4.34, "ionisation_energy_hse06_eV": 8.38, "electron_affinity_hse06_eV": 4.07, "gap_at_face_eV": 3.31, "tensile_surface_stress_averaged_over_directions_N_per_m": 2.4, "outer_atoms_move_out_from_slab_middle_A": {"O": {"least": 0.09, "greatest": 0.22}}}, "structure": {"cell": {"a": 8.301, "b": 6.425, "c": 7.726, "beta": 117.77}, "sites": [["Ta", "4a", 0, 0.0145, 0], ["Nb", "4a", 0.0032, 0.4426, 0.3179], ["O", "4a", 0.0026, 0.0965, 0.2367], ["O", "4a", 0.0305, 0.2961, 0.9322], ["O", "4a", 0.2405, 0.4505, 0.3386], ["O", "4a", 0.2679, 0.0347, 0.6163], ["O", "4a", 0.4852, 0.2049, 0.0181]], "relaxed_in": "r²SCAN", "starting_structure": "a calculated one from the Alexandria database", "slab": {"atoms": 84, "thickness_A": 19.3, "surface_cell": {"a": 7.73, "b": 8.3, "gamma": 117.7}}}, "ground_state": {"method": "r²SCAN", "program": "dft", "energy_above_hull_meV_per_atom": 50, "magnetic_order": "none"}, "notes_on_the_results": {"notes": ["Relaxing moves O atoms by up to 1.1 Å, so the values are of a face that has rearranged, and may no longer end as it was cut.", "The surface energy isn't converged with thickness: a thinner slab gives 0.7 J/m².", "The surface stress isn't converged with thickness: a thinner slab gives 2.8 N/m."]}, "run_times": {"this_property": ["The learned potential PET-OMat, first guess at the structure, which DFT may not use (14 atoms): 8 s on 4 vCPUs (AMD EPYC).", "The learned potential PET-OMat, screening and relaxations of candidate slabs, 5 runs (at most 128 atoms): from 2.7 min (1 face) to 11 min (14 faces) on 16 vCPUs (AMD EPYC), summing to 24 min.", "r²SCAN relaxation in a fixed cell, 6 runs (cell with vacuum): from 44 s (42 atoms, 9 k-points, 10 steps) to 1.7 min (42 atoms, 9 k-points, 8 steps) on 16 vCPUs (Intel Xeon), summing to 7.5 min.", "r²SCAN single point, 18 runs: from 10 s (28 atoms, 32 k-points) to 9.8 min (168 atoms, 36 k-points, cell with vacuum) on 16 vCPUs, summing to 36 min.", "r²SCAN single point, 6 runs: from 20 s (14 atoms, 4×4×4 k-mesh) to 58 s (56 atoms, 4 k-points, cell with vacuum) on 4 vCPUs (Intel Xeon), summing to 3.5 min.", "r²SCAN single point with band energies, 3 runs (bands at 20 k-points, cell with vacuum): from 80 s (70 atoms, 12 k-points) to 2.3 min (84 atoms, 9 k-points) on 16 vCPUs (Intel Xeon), summing to 5.3 min.", "r²SCAN single point with band energies, 2 runs (14 atoms, bands at 1 k-point): 20 s (32 k-points) and 22 s (45 k-points) on 4 vCPUs (Intel Xeon).", "HSE06 single point with band energies (14 atoms, 32 k-points, bands at 2 k-points): 21 s on 16 vCPUs (Intel Xeon).", "HSE06 single point, 2 runs (4 k-points, cell with vacuum): 64 s (42 atoms) and 87 s (56 atoms) on 16 vCPUs (Intel Xeon).", "Together these used 21 vCPU-hours.", "These runs were for 6 cuts of its faces together."]}}